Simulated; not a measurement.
{"formula": "TaCu4Au5", "space_group": "P4/mmm", "property": "relaxed structure and formation energy", "method": {"name": "r²SCAN", "program": "our DFT code", "known_error": "On alloys and other crystals with few anions or none in our tests, it missed measured formation enthalpies by 0.05 eV per atom and volumes by 1.5% on average. Its competing phases and elements may have used any of our builds. Put on one zero, their energies agreed within 0.13 meV per atom in nine of ten, but about one magnetic run in fifty ended in another state."}, "notes": ["A learned potential took the relaxation's first steps, and DFT finished it. No distortion of lower symmetry was looked for, except any that an order of spins or orbitals brings, so the crystal may be unstable against one.", "The values with spin–orbit coupling rest on a further run, with no atom moved. All the others leave it out. In our tests on six compounds, our DFT code and VASP differed by 0.01 eV per atom on average in the coupling's effect on the formation energy.", "The hull is built from a list of measured and predicted phases of these elements, in the same method. Most of those were relaxed by a learned potential and then loosely by DFT, which in a few left the potential's cell as it was.", "In our tests the cohesive energies of 22 transition metals missed by 0.4 eV per atom on average, and a compound carries its elements' errors in proportion.", "The states at the Fermi level are averaged over about 0.1 eV.", "A label such as Cu1 counts that element's sites, in the structure's order.", "The formation energy is relative to bcc Ta, fcc Cu and fcc Au.", "Our list of phases has no other structure of this formula, so none was compared."], "structure": {"cell": {"a": 2.911, "c": 17.799}, "sites": [["Ta", "1a", 0, 0, 0], ["Cu", "2g", 0, 0, 0.2111], ["Cu", "2g", 0, 0, 0.4035], ["Au", "1d", 0.5, 0.5, 0.5], ["Au", "2h", 0.5, 0.5, 0.1124], ["Au", "2h", 0.5, 0.5, 0.307]], "relaxed_in": "r²SCAN", "before_relaxation": {"source": "a calculated one from the Alexandria database", "space_group": "P4/mmm", "cell": {"a": 3.008, "c": 17.233}, "sites": [["Ta", "1a", 0, 0, 0], ["Cu", "2g", 0, 0, 0.2117], ["Cu", "2g", 0, 0, 0.4042], ["Au", "1d", 0.5, 0.5, 0.5], ["Au", "2h", 0.5, 0.5, 0.1124], ["Au", "2h", 0.5, 0.5, 0.3079]]}}, "values": {"formation_energy_eV_per_atom": -0.051, "energy_above_hull_meV_per_atom": 22, "cohesive_energy_eV_per_atom": 4.12, "band_gap_eV": 0.0, "states_at_fermi_level_per_eV_per_atom": 0.36, "unenhanced_sommerfeld_coefficient_mJ_per_K2_per_mol_of_atoms": 0.85, "density_g_per_cm3": 15.63, "volume_Å3_per_atom": 15.08, "magnetic_order": "none", "formation_energy_with_spin_orbit_eV_per_atom": -0.068, "band_gap_with_spin_orbit_eV": 0.0, "states_at_fermi_level_with_spin_orbit_per_eV_per_atom": 0.37, "dimensions_of_bonding": 3, "is_polar": false, "nearest_neighbours_Å": {"Cu–Au": 2.67, "Ta–Au": 2.87}, "neighbours": {"Ta": "8 Au at 2.87 Å and 4 Ta at 2.91 Å [cuboctahedron]", "Cu1": "8 Au (4 at 2.67 and 4 at 2.71 Å) and 4 Cu at 2.91 Å [cuboctahedron]", "Cu2": "8 Au at 2.68 Å and 4 Cu at 2.91 Å [cuboctahedron]", "Au1": "8 Cu at 2.68 Å and 4 Au at 2.91 Å [cuboctahedron]", "Au2": "4 Cu at 2.71 Å, 4 Ta at 2.87 Å and 4 Au at 2.91 Å [cuboctahedron]", "Au3": "8 Cu (4 at 2.67 and 4 at 2.68 Å) and 4 Au at 2.91 Å [cuboctahedron]"}, "shortest_distances_of_other_pairs_Å": {"Ta–Cu": 3.76}, "lowest_mixture_of_other_formulas": [{"formula": "CuAu", "space_group": "P4/mmm", "share_of_atoms": 0.667, "formation_energy_eV_per_atom": -0.055, "structure_is_from": "the Materials Project"}, {"formula": "Cu2Au3", "space_group": "I4/mmm", "share_of_atoms": 0.167, "formation_energy_eV_per_atom": -0.05, "structure_is_from": "Alexandria"}, {"formula": "Ta3Au2", "space_group": "I4/mmm", "share_of_atoms": 0.167, "formation_energy_eV_per_atom": -0.172, "structure_is_by_analogy": true}], "energy_above_that_mixture_meV_per_atom": 22}, "notes_on_the_results": {"notes": ["No lower state came from starting with parallel or opposed spins."]}, "run_times": {"relaxation_and_ground_state": ["The learned potential PET-MAD, first guess at the structure, which DFT may not use (10 atoms): 11 s on 4 vCPUs (AMD EPYC).", "Our DFT code, r²SCAN single point, 9 runs: from 9 s (10 atoms, 200 k-points, light settings) to 46 s (20 atoms, 100 k-points, spin-polarised, light settings) on 4 vCPUs (AMD EPYC), summing to 3.0 min.", "Our DFT code, r²SCAN single point, 3 runs (20 atoms, spin-polarised, light settings): from 13 s (121 k-points) to 21 s (144 k-points) on 16 vCPUs (AMD EPYC), summing to 52 s.", "Our DFT code, r²SCAN relaxation, 2 runs (10 atoms): 10 s (324 k-points, 4 steps) and 13 s (576 k-points, 5 steps) on 16 vCPUs (AMD EPYC).", "Our DFT code, r²SCAN single point with band energies (10 atoms, 392 k-points, bands at 169 k-points): 14 s on 16 vCPUs (AMD EPYC).", "Our DFT code, r²SCAN single point with density of states (10 atoms, 162 k-points, 1,296-point k-mesh for the density of states): 31 s on 4 vCPUs (AMD EPYC).", "Our DFT code, r²SCAN+SOC single point with density of states (10 atoms, 162 k-points, 1,296-point k-mesh for the density of states): 30 s on 16 vCPUs (AMD EPYC).", "Together these used 46 vCPU-minutes."]}}